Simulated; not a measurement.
{"series": "On the fivefold site of the (01-12) face of a trifluoride of corner-sharing octahedra, HCl hands one Cl to a metal atom, and leaves with one of the surface's halogen atoms", "what_changes": "the compound", "about": "These values are gathered from the members' own records, and the series may have further members that aren't given here. A pair of members is compared in the methods that have both. The methods disagree on it if two put it in opposite orders, each by more than any stated margin, and it's otherwise too close to tell if one is within that margin. Signs are counted likewise. A percentage is null where the mean size is within the margin. Agreement between methods doesn't show that they're right.", "quantities": [{"quantity": "the largest rise on the whole way from the reactants to the products, any desorption included, in eV", "methods_and_checks": ["A model of a step in thermal atomic layer etching. Materials and reagents are varied systematically, so this pair needn't be a known or workable etch. A star marks what is bound to the surface. Each gas is the one written molecule, though some would condense or form dimers, as those of Al and Ga do strongly. Plane-wave PAW DFT on slabs in the DFT code, with no zero-point terms. A learned potential proposed the structures, r²SCAN+rVV10 converged them, and any other method is a single point on those. This sort missed our check against the temperatures at which chlorosilanes begin to exchange Cl for F on fluoride powders, which tests only an order. Over 14 cases, the path's highest point over the free reagent in r²SCAN+rVV10 put 16 of 22 like pairs (73%) in the measured order, where the mark was 75% and chance gives 50%. No other reagent or sort of surface was tested. Si(CH₃)₄, which doesn't react, lay above SiCl₄ on 5 of the 5 fluorides that have both values, where the mark was 5 of 6. No single step's measured barrier was found. RPBE has no dispersion term, so can put a state that dispersion binds, as it does a large adsorbed molecule, far too high. The methods' agreement is therefore also counted without it. A search with twice the effort and another seed led DFT to a highest saddle or a product over 0.1 eV lower in 8 of 28 repeated cases (by up to 1.19 eV), and to another sort of outcome in 3. On bare oxides alone, it found a lower one in 4 of 7. "], "members": [{"member": "AlF₃", "note": "F* + HCl → Cl* + HF. H goes to a terminal F that isn't bonded to that Al atom. Once the gas had left, the ligand moved to another atom. The path was followed only to where the leaving halogen is still bonded to the surface, so a saddle may follow, and the rise may be larger. In r²SCAN+rVV10 it is the leaving molecule's desorption (with any later settling of the surface), after the exchange, from the most strongly bound state that a separate search found, into which no path was calculated. Along the path alone it's 1.47 eV. No saddle was found on its path. Its own record lists a doubt.", "r²SCAN+rVV10": 1.65, "HSE06-D3(BJ)": 1.43, "rev-vdW-DF2": 1.43, "RPBE": 0.92, "ωB97M-V": 1.5}, {"member": "GaF₃", "note": "F* + HCl → Cl* + HF. H goes to a terminal F that isn't bonded to that Ga atom. Once the gas had left, the ligand moved to another atom. The path was followed only to where the leaving halogen is still bonded to the surface, so a saddle may follow, and the rise may be larger. In r²SCAN+rVV10 it is the leaving molecule's desorption (with any later settling of the surface), after the exchange, from the most strongly bound state that a separate search found, into which no path was calculated. Along the path alone it's 1.00 eV. No saddle was found on its path. Its own record lists a doubt. Its path starts with one bond already parted, for which no saddle was located.", "r²SCAN+rVV10": 1.47, "HSE06-D3(BJ)": 1.23, "rev-vdW-DF2": 1.2, "RPBE": 0.69, "ωB97M-V": 1.31}], "agreement": {"margin": 0.03, "all methods but RPBE": {"on_each_member's_sign": {"agree": 2, "disagree": 0}, "on_each_pair's_order": {"agree": 1, "disagree": 0}}, "all methods": {"on_each_member's_sign": {"agree": 2, "disagree": 0}, "on_each_pair's_order": {"agree": 1, "disagree": 0}}, "HSE06-D3(BJ) against r²SCAN+rVV10": {"on_each_member's_sign": {"agree": 2, "disagree": 0}, "on_each_pair's_order": {"agree": 1, "disagree": 0}, "mean_difference": -0.23, "mean_absolute_difference_as_percent_of_the_mean_size": 14.7, "mean_absolute_difference_in_changes_between_members_as_percent_of_their_mean_size": 11.1}, "rev-vdW-DF2 against r²SCAN+rVV10": {"on_each_member's_sign": {"agree": 2, "disagree": 0}, "on_each_pair's_order": {"agree": 1, "disagree": 0}, "mean_difference": -0.245, "mean_absolute_difference_as_percent_of_the_mean_size": 15.7, "mean_absolute_difference_in_changes_between_members_as_percent_of_their_mean_size": 27.8}, "ωB97M-V against r²SCAN+rVV10": {"on_each_member's_sign": {"agree": 2, "disagree": 0}, "on_each_pair's_order": {"agree": 1, "disagree": 0}, "mean_difference": -0.155, "mean_absolute_difference_as_percent_of_the_mean_size": 9.9, "mean_absolute_difference_in_changes_between_members_as_percent_of_their_mean_size": 5.6}, "RPBE against r²SCAN+rVV10": {"on_each_member's_sign": {"agree": 2, "disagree": 0}, "on_each_pair's_order": {"agree": 1, "disagree": 0}, "mean_difference": -0.755, "mean_absolute_difference_as_percent_of_the_mean_size": 48.4, "mean_absolute_difference_in_changes_between_members_as_percent_of_their_mean_size": 27.8}}}, {"quantity": "the reaction energy, in eV", "methods_and_checks": ["A model of a step in thermal atomic layer etching. Materials and reagents are varied systematically, so this pair needn't be a known or workable etch. A star marks what is bound to the surface. Each gas is the one written molecule, though some would condense or form dimers, as those of Al and Ga do strongly. Plane-wave PAW DFT on slabs in the DFT code, with no zero-point terms. A learned potential proposed the structures, r²SCAN+rVV10 converged them, and any other method is a single point on those. This sort missed our check against the temperatures at which chlorosilanes begin to exchange Cl for F on fluoride powders, which tests only an order. Over 14 cases, the path's highest point over the free reagent in r²SCAN+rVV10 put 16 of 22 like pairs (73%) in the measured order, where the mark was 75% and chance gives 50%. No other reagent or sort of surface was tested. Si(CH₃)₄, which doesn't react, lay above SiCl₄ on 5 of the 5 fluorides that have both values, where the mark was 5 of 6. No single step's measured barrier was found. RPBE has no dispersion term, so can put a state that dispersion binds, as it does a large adsorbed molecule, far too high. The methods' agreement is therefore also counted without it. A search with twice the effort and another seed led DFT to a highest saddle or a product over 0.1 eV lower in 8 of 28 repeated cases (by up to 1.19 eV), and to another sort of outcome in 3. On bare oxides alone, it found a lower one in 4 of 7. "], "members": [{"member": "AlF₃", "note": "F* + HCl → Cl* + HF. Once the gas had left, the ligand moved to another atom. A first search with the ligand held on the reacting atom put it 0.7 eV higher in r²SCAN+rVV10. Its own record lists a doubt.", "r²SCAN+rVV10": 0.35, "HSE06-D3(BJ)": 0.25, "rev-vdW-DF2": 0.34, "RPBE": 0.42, "ωB97M-V": 0.31}, {"member": "GaF₃", "note": "F* + HCl → Cl* + HF. Once the gas had left, the ligand moved to another atom. A first search with the ligand held on the reacting atom put it 0.2 eV higher in r²SCAN+rVV10. Its own record lists a doubt.", "r²SCAN+rVV10": -0.21, "HSE06-D3(BJ)": -0.31, "rev-vdW-DF2": -0.24, "RPBE": -0.12, "ωB97M-V": -0.26}], "agreement": {"margin": 0.03, "all methods but RPBE": {"on_each_member's_sign": {"agree": 2, "disagree": 0}, "on_each_pair's_order": {"agree": 1, "disagree": 0}}, "all methods": {"on_each_member's_sign": {"agree": 2, "disagree": 0}, "on_each_pair's_order": {"agree": 1, "disagree": 0}}, "HSE06-D3(BJ) against r²SCAN+rVV10": {"on_each_member's_sign": {"agree": 2, "disagree": 0}, "on_each_pair's_order": {"agree": 1, "disagree": 0}, "mean_difference": -0.1, "mean_absolute_difference_as_percent_of_the_mean_size": 35.7, "mean_absolute_difference_in_changes_between_members_as_percent_of_their_mean_size": 0.0}, "rev-vdW-DF2 against r²SCAN+rVV10": {"on_each_member's_sign": {"agree": 2, "disagree": 0}, "on_each_pair's_order": {"agree": 1, "disagree": 0}, "mean_difference": -0.02, "mean_absolute_difference_as_percent_of_the_mean_size": 7.1, "mean_absolute_difference_in_changes_between_members_as_percent_of_their_mean_size": 3.6}, "ωB97M-V against r²SCAN+rVV10": {"on_each_member's_sign": {"agree": 2, "disagree": 0}, "on_each_pair's_order": {"agree": 1, "disagree": 0}, "mean_difference": -0.045, "mean_absolute_difference_as_percent_of_the_mean_size": 16.1, "mean_absolute_difference_in_changes_between_members_as_percent_of_their_mean_size": 1.8}, "RPBE against r²SCAN+rVV10": {"on_each_member's_sign": {"agree": 2, "disagree": 0}, "on_each_pair's_order": {"agree": 1, "disagree": 0}, "mean_difference": 0.08, "mean_absolute_difference_as_percent_of_the_mean_size": 28.6, "mean_absolute_difference_in_changes_between_members_as_percent_of_their_mean_size": 3.6}}}]}